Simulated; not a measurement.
{"formula": "NiFe(PO4)2", "space_group": "R3", "property": "band gap and magnetic moments under pressure", "method": {"name": "r²SCAN+U (U = 2.4 eV on Ni and 2.5 eV on Fe), from cells of slightly less and more volume with the shape and atoms relaxed, at 0 K", "program": "dft", "known_error": "In our tests of r²SCAN on nine mostly stiff crystals without moments, the gap's dE/d ln V was on average 1.0 eV from the measured one and its dE/dP 7 meV per GPa, though a soft crystal's error per GPa can be many times that, and those tests say nothing of a magnet's slopes."}, "notes": ["The remaining notes are on the crystal's structure and ground state.", "In our tests on oxides, the gap in r²SCAN with a U missed measured ones by 0.5 eV on average, and was about as often too wide as too narrow.", "r²SCAN+U can choose the wrong magnetic order, or give one to a crystal that really has none."], "caution": "Some of these results are doubtful; see the notes after them.", "structure": {"cell": {"a": 8.505, "c": 20.377}, "sites": [["Ni", "3a", 0, 0, 0], ["Ni", "3a", 0, 0, 0.1393], ["Ni", "3a", 0, 0, 0.499], ["Fe", "3a", 0, 0, 0.3576], ["Fe", "3a", 0, 0, 0.6413], ["Fe", "3a", 0, 0, 0.8559], ["P", "9b", 0.0028, 0.702, 0.7476], ["P", "9b", 0.0365, 0.368, 0.9168], ["O", "9b", -0.007, 0.1702, 0.9248], ["O", "9b", 0.0021, 0.1966, 0.3104], ["O", "9b", 0.0404, 0.8459, 0.4278], ["O", "9b", 0.0425, 0.8258, 0.8089], ["O", "9b", 0.1378, 0.6682, 0.354], ["O", "9b", 0.1577, 0.4489, 0.8549], ["O", "9b", 0.1534, 0.6551, 0.7387], ["O", "9b", 0.1783, 0.473, 0.2373]], "relaxed_in": "r²SCAN+U (U = 2.4 eV on Ni and 2.5 eV on Fe)", "starting_structure": "a calculated one from the Alexandria database"}, "values": {"gap_slope_with_pressure_meV_per_GPa": null, "gap_slope_with_log_volume_eV": null, "least_direct_gap_slope_with_log_volume_eV": -3.46, "log_moment_slope_with_log_volume": 0.09, "hydrostatic_bulk_modulus_GPa": 105}, "ground_state": {"method": "r²SCAN+U", "program": "dft", "energy_above_hull_meV_per_atom": 93, "band_gap_eV": 0.3, "magnetic_order": "antiferromagnetic"}, "notes_on_the_results": {"notes": ["With 1% less and more volume (steps of 0.01 in ln V), and the shape and atoms relaxed, in the same magnetic order, the pressure changes by +1.04 and −1.06 GPa, which is a bulk modulus of 105 GPa. Each 1% of volume changes a by 0.36% and c by 0.29%.", "The r²SCAN+U gap changes by +25 meV when squeezed and by −34 meV when stretched. Those make no single slope, as the top of the valence bands moves to another k-point when squeezed. The squeezed side alone gives a dE/d ln V of −2.53 eV and the stretched side −3.36, and neither counts as a result.", "The least direct gap changes by +35 meV when squeezed and by −34 meV when stretched, so its dE/d ln V is −3.46 eV and its dE/dP is 33.1 meV per GPa.", "The integral of the spin density's size, which is 0.61 μB per atom, changes by −0.07% when squeezed and by +0.11% when stretched, so d ln m/d ln V is 0.09."]}, "run_times": {"this_property": ["r²SCAN+U relaxation in a fixed cell, 7 runs (72 atoms, 49 k-points, spin-polarised): from 78 s (2 steps) to 4.1 min (9 steps) on 16 vCPUs (AMD EPYC), summing to 18 min.", "r²SCAN+U single point with band energies, 3 runs (72 atoms, 49 k-points, spin-polarised): from 2.4 min (bands at 50 k-points) to 4.4 min (bands at 51 k-points) on 16 vCPUs (AMD EPYC), summing to 9.6 min.", "Together these used 7.3 vCPU-hours."]}}